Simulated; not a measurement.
{"formula": "FeRh4PdGa2", "space_group": "P4/mmm", "property": "magnetic ground state among collinear orders", "method": {"name": "r²SCAN", "program": "dft", "known_error": "On metals of V to Ni other than oxides and halides in our tests, it told rightly whether a magnet has a net moment or is an antiferromagnet in 82 of 96, made strong magnets' net moments 14% too large on average, and gave moments to 13 of 22 that have no magnetic order. Its competing phases and elements may have used any of our builds. Put on one zero, their energies agreed within 0.13 meV per atom in nine of ten, but about one magnetic run in fifty ended in another state."}, "notes": ["The moments are spins alone, and a site's is that within a sphere whose radius is about 0.4 of its atom's shortest bond.", "Moments that are too large can reverse the polarisation's sign, as they do in iron.", "r²SCAN puts the magnetic metals Cr, Fe and Co too low in energy beside many of their compounds, so one that has been made can seem unstable, most of all where that element is among its competing phases.", "In our tests r²SCAN made most magnetic metals' net moments too large, a few by over half. A weak moment can be several times too large, and even a large one may not be real."], "caution": "Some of these results are doubtful; see the notes after them.", "values": {"magnetic_order": "ferromagnetic", "kind_of_order_is_decided_in_this_method": true, "net_moment_μB_per_formula_unit": 5.97, "magnetisation_T": 0.63, "site_moments_μB": {"Fe": 3.41, "Rh": 0.61, "Pd": 0.36}, "spin_polarisation_at_fermi_level_percent": -53, "list_of_orders": [{"order": "parallel spins", "energy_meV_per_magnetic_atom": 0}, {"order": "spins opposed in none of the Fe–Fe pairs at 4.21 Å and half at 6.23 Å", "energy_meV_per_magnetic_atom": 90}, {"order": "spins opposed in none of the Fe–Fe pairs at 4.21 Å and all at 6.23 Å", "energy_meV_per_magnetic_atom": 170}, {"order": "spins opposed in all of the Fe–Fe pairs at 4.21 Å and none at 6.23 Å", "energy_meV_per_magnetic_atom": 265}]}, "structure": {"cell": {"a": 4.209, "c": 6.227}, "sites": [["Fe", "1a", 0, 0, 0], ["Rh", "4i", 0, 0.5, 0.2354], ["Pd", "1d", 0.5, 0.5, 0.5], ["Ga", "1b", 0, 0, 0.5], ["Ga", "1c", 0.5, 0.5, 0]], "relaxed_in": "r²SCAN", "starting_structure": "a calculated one from the Open Quantum Materials Database"}, "ground_state": {"method": "r²SCAN", "program": "dft", "energy_above_hull_meV_per_atom": 53}, "notes_on_the_results": {"notes": ["By their coarse meshes of k-points, the list's energies can be several meV off.", "The polarisation is averaged over about 0.1 eV, and is negative since it favours the minority spin.", "This is the lowest state found from nine collinear starts. The list's distances and energies, per Fe, are from rougher runs with fewer k-points, on the structure relaxed from parallel spins. With the two compared states relaxed and with the full k-points, the best other state of short period (spins opposed in none of the pairs at 4.21 Å and all at 6.23 Å) lies 146 meV per Fe higher. An order that turns over less often, as with two layers up and two down, or unevenly, as with one spin in four, lies closer to parallel spins, at +90 meV per Fe in the rougher runs, but isn't counted as the best other state. The list leaves out further states, from +268 up."]}}